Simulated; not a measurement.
{"formula": "TaCrFe4", "space_group": "P-3m1", "property": "orbital make-up of the electronic states", "method": {"name": "r²SCAN, with Löwdin's projections of the states", "program": "our DFT code", "known_error": "In our tests on 61 crystals, our DFT code and VASP agreed within 0.05 eV on a centre and 1 point on a share nine times in ten, but another choice of orbitals often changes a share by 10 to 60% of itself, and typically moves a centre by 0.1 eV, or by 0.3 for an early metal's d and 0.7 for a metal's p."}, "notes": ["Our DFT code projects the states on free atoms' orbitals, made orthogonal by Löwdin's method, and our own script averages over energy, so counts and shares are approximate.", "A shell's centre is the mean energy of the middle 80% of its filled states, over all its element's atoms, and its marks are the means around their 10% and 90% points. Its count includes its share of the bonds, so a formally empty shell has one too.", "Energies are from the Fermi level, and states are counted down to −12 eV, or −17 for Ta 5d and Cr 3d. A shell may have gaps between its marks, so its centre is a mean and needn't be a level. Weight in a distant band can pull a mark far out, and the centre too.", "Densities of states are of both spins, and are converged to about 5%, except beside narrow peaks and in dips. Those at the Fermi level are averaged over about 0.1 eV, so beside a steep edge they take in its tail.", "The rest of the states lies in shells that aren't named, such as most elements' outer s, or in no orbital, as between the atoms. Most metals' empty p shells aren't projected on, so their neighbours' counts and shares take in part of that weight.", "These states are calculated without spin–orbit coupling, which would split Ta 5d.", "The remaining notes are on the crystal's structure and ground state.", "r²SCAN puts the magnetic metals Cr, Fe and Co too low in energy beside many of their compounds, so one that has been made can seem unstable, most of all where that element is among its competing phases.", "r²SCAN can give a metal moments that are too large, or that the real one lacks, and can choose the wrong order."], "values": {"filled_shells": {"Ta 5d": {"electrons_per_atom": 4.1, "centre_eV": -2.62, "lower_mark_eV": -5.0, "upper_mark_eV": -0.4}, "Cr 3d": {"electrons_per_atom": 4.9, "centre_eV": -2.39, "lower_mark_eV": -4.2, "upper_mark_eV": -0.6}, "Fe 3d": {"electrons_per_atom": 6.8, "centre_eV": -2.72, "lower_mark_eV": -4.6, "upper_mark_eV": -0.9}}, "states_at_the_fermi_level_per_eV_per_atom": 0.81, "mean_states_per_eV_per_atom_in_ranges_from_the_fermi_level": {"−1.5 to 0 eV": 0.98, "−0.3 to 0 eV": 0.68, "0 to 0.3 eV": 0.83, "0 to 1.5 eV": 0.96}, "shares_at_the_fermi_level_percent": {"Fe 3d": 47, "Ta 5d": 31, "Cr 3d": 9, "the rest": 12}, "states_at_the_fermi_level_per_eV_per_atom_of_its_element": {"Ta 5d": 1.53, "Cr 3d": 0.46, "Fe 3d": 0.58}}, "structure": {"cell": {"a": 4.829, "c": 7.842}, "sites": [["Ta", "2d", "1/3", "2/3", 0.0614], ["Cr", "2d", "1/3", "2/3", 0.4417], ["Fe", "1a", 0, 0, 0], ["Fe", "1b", 0, 0, 0.5], ["Fe", "6i", 0.1689, 0.8311, 0.7488]], "relaxed_in": "r²SCAN", "starting_structure": "a guess, made by putting other elements into another crystal's structure, and relaxing or resizing it with learned potentials"}, "ground_state": {"method": "r²SCAN", "program": "our DFT code", "energy_above_hull_meV_per_atom": 124, "magnetic_order": "ferrimagnetic"}, "notes_on_the_results": {"notes": ["Within 1.5 eV of the Fermi level the density of states, per eV and atom and averaged over about 0.1 eV, is highest (1.47) at −1.45 eV. Within 1.5 eV of the Fermi level it is lowest (0.64) at −0.20 eV."]}, "run_times": {"this_property": ["Our DFT code, r²SCAN single point with density of states (12 atoms, 405 k-points, 2,304-point k-mesh for the density of states, spin-polarised): 1.7 min on 16 vCPUs (Intel Xeon)."]}}